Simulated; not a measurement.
{"formula": "Hf3N4", "space_group": "I-43d", "property": "vacancy", "of": {"defect": "Hf vacancy", "charge": 0}, "method": {"name": "r²SCAN supercell, relaxed in a fixed cell", "program": "dft", "known_error": "In 25 pure metals the vacancy's energy was 0.3 eV from the measured one on average and up to 1.1 eV off, and five vacancies other than O's in compounds with a gap were 0.2 to 1.1 eV too low; no alloy or metallic compound was checked, and of magnetic compounds only two oxides, whose O vacancies were 0.3 and 0.9 eV too high."}, "notes": ["It is in a supercell of 112 atoms that repeats every 11.6 Å.", "In the compound the chemical potential of Hf is at most its element's, and wherever it is lower, the vacancy costs less by as much.", "Only the neutral defect was calculated, though in a crystal with a gap a charged one may cost less.", "The values leave out spin–orbit coupling.", "The remaining notes are on the crystal's structure and ground state.", "The measured crystal that matches it was made under high pressure, and may be only metastable at normal pressure.", "A real form can lie above another if it is made at high pressure or temperature. DFT can also misrank two forms, as r²SCAN puts rutile above anatase, and hcp Co above bcc.", "The gap in r²SCAN is typically 20 to 30% too narrow, by our tests.", "With spin–orbit coupling a gap in r²SCAN is usually too narrow, so it needn't be nearer the real one than the gap without."], "caution": "Some of these results are doubtful; see the notes after them.", "structure": {"cell": {"a": 6.708}, "sites": [["Hf", "12a", 0.375, 0, 0.25], ["N", "16c", 0.0649, 0.0649, 0.0649]], "relaxed_in": "r²SCAN", "starting_structure": "a measured one from the Crystallography Open Database"}, "values": {"formation_energy_with_its_atom_put_in_its_element_eV": 8.4, "the_same_with_no_atom_moved_eV": 11.92, "element_as": "hcp Hf (space group P6_3/mmc)", "change_of_net_moment_muB": 0.0}, "ground_state": {"method": "r²SCAN", "program": "dft", "energy_above_hull_meV_per_atom": 87, "magnetic_order": "none"}, "notes_on_the_results": {"notes": ["Relaxing moves the nearest atoms: 8 N by 0.12 Å outwards on average.", "The crystal's gap in r²SCAN is 1.36 eV, and the vacancy leaves 4.0 holes in the valence band or near it. Electrons or holes crowd the band of so small a cell, and an estimate of that, 1.08 eV, has been taken off the energy. Even so, the vacancy's energy can lie 0.5 eV from a lone one's.", "Many real oxides, nitrides and halides trap a hole on one or two anions beside a cation's vacancy, and a functional without exact exchange tends to spread it. So such a vacancy's empty levels may lie much deeper in the gap, and nothing here shows that it is a shallow acceptor.", "A learned potential (PET-OMat) gave DFT its first guess, and found no other low minimum by pushing the atoms around this vacancy. Six further starting structures for DFT had a new bond or two between the vacancy's anions. Those gave no clearly lower form. Also relaxed: the same site from a starting structure with bonded anions, 0.94 eV higher (its largest move is N's 0.78 Å and its shortest new contact is N–N at 1.50 Å); the same site from a starting structure with bonded anions, 1.39 eV higher (its largest move is N's 1.91 Å and its shortest new contact is N–N at 1.47 Å); the same site from a starting structure with bonded anions, 1.75 eV higher (its largest move is N's 1.85 Å and its shortest new contact is N–N at 1.28 Å); the same site from a starting structure with bonded anions, 1.81 eV higher; the same site from a starting structure with bonded anions, 2.23 eV higher; the same site from a starting structure with bonded anions, 3.05 eV higher.", "The remaining notes are on the crystal's structure and ground state.", "The crystal lies 87 meV per atom above another structure of this formula, one from OQMD in space group C2/m."]}, "run_times": {"this_property": ["The learned potential PET-OMat, relaxations of a supercell with a vacancy (111 atoms, 1 defect position): 59 s on 16 vCPUs (Intel Xeon).", "r²SCAN relaxation in a fixed cell, 8 runs (2×2×2 k-mesh): from 54 s (111 atoms, 4 steps) to 6.9 min (111 atoms, 18 steps) on 16 vCPUs (AMD EPYC), summing to 26 min.", "r²SCAN single point, 16 runs (111 atoms): from 56 s (2×2×2 k-mesh) to 6.3 min (2×2×2 k-mesh, spin-polarised) on 16 vCPUs (AMD EPYC), summing to 42 min.", "r²SCAN single point (14 atoms, 6×6×6 k-mesh): 11 s on 4 vCPUs (AMD EPYC).", "Together these used 18 vCPU-hours.", "Its runs, timed or not, include those on the perfect crystal, but not any shared ones behind its element's energy."]}}